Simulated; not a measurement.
{"formula": "K2PtC2", "space_group": "P-3m1", "property": "Seebeck coefficient against doping and temperature", "of": {"carriers": "electrons"}, "method": {"name": "Boltzmann equation at a constant relaxation time, on HSE06's bands with spin–orbit coupling, as our own script fitted them to its levels and r²SCAN's", "program": "The DFT code and BoltzTraP2 26.3.1", "known_error": "In our tests on 16 doped crystals with gaps under 1 eV in r²SCAN, it missed 66 measured coefficients by 20 μV/K in the median, and nine in ten by under 70."}, "notes": ["BoltzTraP2 interpolated the bands from 463 k-points that symmetry leaves distinct, and misses further points near the edges by about 2 meV.", "Each mass is that of one parabolic band with as many electrons and the same conductivity or Seebeck coefficient.", "The values without an axis are for grains of all orientations side by side.", "While one sign of carrier conducts, the coefficient depends on how the relaxation time changes with energy, and not on its length. The second set of values has scattering in proportion to the density of states, which in doped crystals missed measurements by more, nearly always falling short, and sometimes had the wrong sign.", "The highest power factor is sought among the dopings of 10¹⁷ to 10²¹ per cm³ that give the coefficient the carriers' own sign, and leave the Fermi level within 0.5 eV of the gap.", "Doping only moves the Fermi level in the static crystal's bands, which is crude at 10²¹ per cm³. Phonon drag and polarons are left out, and whether the crystal can be so doped or so heated isn't calculated.", "The remaining notes are on the crystal's structure and ground state.", "In an intermetallic compound, boride, carbide or silicide of a transition metal, the gap in r²SCAN can be too wide as well as too narrow.", "With spin–orbit coupling a gap in r²SCAN is usually too narrow, so it needn't be nearer the real one than the gap without."], "structure": {"cell": {"a": 5.131, "c": 5.202}, "sites": [["K", "2d", "1/3", "2/3", 0.2784], ["Pt", "1a", 0, 0, 0], ["C", "2c", 0, 0, 0.3783]], "relaxed_in": "r²SCAN", "starting_structure": "a calculated one from the Materials Project"}, "values": {"net_doping_per_cm3": [1e+18, 1e+19, 1e+20, 1e+21], "seebeck_coefficient_microvolt_per_K": {"300 K": [-471, -276, -109, -30], "600 K": [-565, -368, -183, -56], "900 K": [-615, -424, -233, -78]}, "seebeck_coefficient_with_scattering_by_density_of_states_microvolt_per_K": {"300 K": [-419, -227, -71, -13], "600 K": [-508, -312, -130, -30], "900 K": [-560, -364, -175, -49]}, "seebeck_coefficient_by_axis_microvolt_per_K": {"a": {"300 K": [-472, -277, -109, -19], "600 K": [-562, -365, -179, -39], "900 K": [-612, -415, -222, -59]}, "c": {"300 K": [-471, -276, -109, -34], "600 K": [-566, -369, -185, -61], "900 K": [-616, -427, -237, -84]}}, "conductivity_over_relaxation_time_1e18_per_ohm_m_s": {"300 K": [0.092, 0.91, 8.6, 64], "600 K": [0.085, 0.84, 8.1, 62], "900 K": [0.079, 0.78, 7.5, 60]}, "conductivity_over_relaxation_time_by_axis_1e18_per_ohm_m_s": {"a": {"300 K": [0.04, 0.4, 3.8, 24], "600 K": [0.037, 0.36, 3.5, 23], "900 K": [0.033, 0.33, 3.1, 21]}, "c": {"300 K": [0.2, 1.9, 18, 140], "600 K": [0.18, 1.8, 17, 140], "900 K": [0.17, 1.7, 16, 140]}}, "undoped_seebeck_coefficient_microvolt_per_K": {"900 K": -94}, "undoped_seebeck_coefficient_with_scattering_by_density_of_states_microvolt_per_K": {"900 K": -545}, "undoped_seebeck_coefficient_by_axis_microvolt_per_K": {"a": {"900 K": -832}, "c": {"900 K": 53}}, "undoped_conductivity_over_relaxation_time_1e18_per_ohm_m_s": {"900 K": 0.0092}, "undoped_conductivity_over_relaxation_time_by_axis_1e18_per_ohm_m_s": {"a": {"900 K": 0.0023}, "c": {"900 K": 0.023}}, "undoped_carriers_of_each_sign_per_cm3": {"900 K": 6.9e+16}, "fermi_level_above_the_conduction_band_bottom_eV": {"300 K": [-0.08, -0.01, 0.08, 0.34], "600 K": [-0.21, -0.09, 0.05, 0.34], "900 K": [-0.37, -0.19, 0.01, 0.33]}, "conductivity_mass_in_electron_masses": {"300 K": [0.31, 0.31, 0.33, 0.44], "600 K": [0.33, 0.33, 0.35, 0.45], "900 K": [0.36, 0.36, 0.37, 0.47]}, "seebeck_mass_in_electron_masses": {"300 K": [0.84, 0.84, 0.86, 1.0], "600 K": [0.87, 0.87, 0.89, 0.95], "900 K": [0.9, 0.9, 0.91, 0.9]}, "highest_power_factor_over_relaxation_time_1e10_W_per_m_K2_s": {"300 K": 10, "600 K": 29, "900 K": 49}, "doping_at_that_power_factor_per_cm3": {"300 K": 7e+19, "600 K": 2e+20, "900 K": 3e+20}, "seebeck_coefficient_at_that_power_factor_microvolt_per_K": {"300 K": -135, "600 K": -134, "900 K": -148}, "gap_of_these_bands_eV": 1.32}, "ground_state": {"method": "r²SCAN", "program": "dft", "energy_above_hull_meV_per_atom": 0, "magnetic_order": "none"}, "notes_on_the_results": {"notes": ["The bands are r²SCAN's, corrected by a fit to HSE06's own levels at 61 k-points. Near the edges the fit misses a point that is left out of it by about 1 meV, on average.", "The bands have a gap of 1.32 eV, against a gap of 0.78 eV in r²SCAN with spin–orbit coupling.", "Within 0.3 eV of their bottom, the conduction bands have minima at L (3 valleys). Valleys with a barrier of under 15 meV between them count as one.", "The undoped values hang on the gap, and the coefficient above all on the assumption that electrons and holes have the same relaxation time. At 900 K they hold only for a perfect crystal, since a real one's defects can outnumber so few carriers. At 300 and 600 K the gap is too wide for the sums to give them."]}, "run_times": {"this_property": ["r²SCAN+SOC single point with band energies, 4 runs (5 atoms, 5×5×5 k-mesh): from 5 s (bands at 71 k-points) to 20 s (bands at 253 k-points) on 16 vCPUs, summing to 51 s.", "r²SCAN+SOC single point with band energies (5 atoms, 5×5×5 k-mesh, bands at 13 k-points): 7 s on 4 vCPUs (AMD EPYC).", "Gaussian-process model of a hybrid's correction to the bands, 3 runs: 1 to 2 s each on 4 vCPUs (AMD EPYC), summing to 5 s.", "HSE06+SOC single point with band energies, 2 runs (5 atoms, 4×4×4 k-mesh, light settings): 32 s (bands at 20 k-points) and 60 s (bands at 28 k-points) on 16 vCPUs.", "BoltzTraP2, band interpolation and Boltzmann transport (5 atoms, 4 bands, 463 irreducible k-points): 26 s on 4 vCPUs (AMD EPYC).", "BoltzTraP2, band interpolation and search for valleys (5 atoms, 4 bands, 463 irreducible k-points): 21 s on 4 vCPUs (AMD EPYC).", "Together these used 42 vCPU-minutes."]}}